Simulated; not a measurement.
{"formula": "Ba3ZnSb2O9", "space_group": "P6_3/mmc", "property": "relaxed structure and ground state", "method": {"name": "BLYP", "program": "dft", "in_general": "The crystal is relaxed with density functional theory in a plane-wave PAW code, using BLYP, a GGA functional, with spin. DFT starts from a learned potential's guess (PET-MAD or PET-OMat) where that lies near the starting structure, and from the starting structure too where the guess goes far. A few collinear magnetic orders are tried wherever a moment survives, and the relaxation keeps the starting symmetry unless such an order lowers it. All this is at 0 K, for perfectly ordered crystals, without zero-point energy, spin–orbit coupling, a Hubbard U or long-range dispersion forces."}, "structure": {"cell": {"a": 6.006, "c": 14.871}, "sites": [["Ba", "2b", 0, 0, 0.25], ["Ba", "4f", "1/3", "2/3", 0.0875], ["Zn", "2a", 0, 0, 0], ["Sb", "4f", "1/3", "2/3", 0.6517], ["O", "6h", 0.5187, 0.0374, 0.25], ["O", "12k", 0.1698, 0.3396, 0.5844]], "relaxed_in": "BLYP", "starting_structure": "a measured one from the Crystallography Open Database", "before_relaxation": {"space_group": "P6_3/mmc", "cell": {"a": 5.854, "c": 14.45}, "sites": [["Ba", "2b", 0, 0, 0.25], ["Ba", "4f", "1/3", "2/3", 0.0898], ["Zn", "2a", 0, 0, 0], ["Sb", "4f", "1/3", "2/3", 0.6518], ["O", "6h", 0.5191, 0.0382, 0.25], ["O", "12k", 0.1693, 0.3386, 0.5843]]}}, "values": {"volume_Å3_per_atom": 15.48, "density_g_per_cm3": 6.18, "formation_energy_eV_per_atom": -2.05, "band_gap_eV": 1.73, "least_direct_gap_eV": 1.73, "magnetic_order": "none"}, "measured": ["Measured at an unlisted temperature: a = 5.854 Å and c = 14.450 Å (Lufaso et al., Chemistry of Materials, 2005; COD 4000605). The relaxed volume is 8.3% larger. In the measured cell, the relaxed fractional coordinates put every atom within 0.04 Å of its measured place."], "notes_on_the_results": {"notes": ["Relaxed Ba₃ZnSb₂O₉: space group P6_3/mmc, 30 atoms in the primitive cell, 15.48 Å³ per atom, 6.18 g/cm³", "Neighbours: Ba1 has 12 O (6 at 3.01 and 6 at 3.03 Å) [BaO₁₂ anticuboctahedron]. Ba2 has 12 O (6 at 3.00, 3 at 3.07 and 3 at 3.09 Å) [BaO₁₂ cuboctahedron]. Zn has 6 O at 2.17 Å [ZnO₆ octahedron]. Sb has 6 O (3 at 1.97 and 3 at 2.12 Å) [SbO₆ octahedron, angles 78 to 97°]. O1 has 2 Sb at 2.12 Å (87° apart) and 4 Ba (2 at 3.01 and 2 at 3.09 Å). O2 has 1 Sb at 1.97 Å, 1 Zn at 2.17 Å (Sb–O–Zn 175°) and 4 Ba (2 at 3.00, 1 at 3.03 and 1 at 3.07 Å). The shortest Sb–Sb distance is 2.92 Å, Ba–Sb 3.56 Å and Ba–Zn 3.70 Å.", "Formation energy: −2.050 eV per atom, from bcc Ba (space group Im-3m), hcp Zn (space group P6_3/mmc), rhombohedral Sb (space group R-3m) and O₂ molecules.", "Magnetism: no moments survive from a start with parallel spins.", "Band gap (BLYP): 1.73 eV, direct, at Γ."]}, "run_times": {"this_calculation": ["BLYP single point, 2 runs (30 atoms): 18 s (32 k-points, spin-polarised) and 25 s (108 k-points) on 4 vCPUs.", "BLYP relaxation (30 atoms, 32 k-points, 8 steps): 33 s on 4 vCPUs (Intel Xeon).", "BLYP single point with band energies (30 atoms, 32 k-points, bands at 40 k-points): 10 s on 16 vCPUs (AMD EPYC).", "BLYP single point with band energies (30 atoms, 32 k-points, bands at 3 k-points): 15 s on 4 vCPUs (Intel Xeon).", "Together these used 8.7 vCPU-minutes."]}}